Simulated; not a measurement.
{"formula": "Sr2Pd12Cu5", "space_group": "R-3m", "property": "electric field gradients and quadrupole couplings", "method": {"name": "r²SCAN", "program": "our DFT code", "known_error": "In our tests on 74 crystals, 83 quadrupole couplings of various elements lay typically 10% from the measured ones, and within 25% four times in five, though small ones can be far off."}, "notes": ["The gradients are for atoms at rest. Vzz is the tensor's principal value of largest size. A coupling is the size of eQVzz/h, for the isotope's tabulated quadrupole moment Q (Stone, IAEA, INDC(NDS)-0833, 2021). A site's number counts its element's sites in the structure's order."], "caution": "Some of these results are doubtful; see the notes after them.", "values": {"sites": {"Sr": {"Vzz_1e21_V_per_m2": 4.04, "asymmetry": 0.0, "isotope": "87Sr", "quadrupole_coupling_size_MHz": 29.8, "highest_NQR_line_MHz": 4.96}, "Pd1": {"Vzz_1e21_V_per_m2": 1.63, "asymmetry": 0.77, "isotope": "105Pd", "quadrupole_coupling_size_MHz": 25.9, "highest_NQR_line_MHz": 7.12}, "Pd2": {"Vzz_1e21_V_per_m2": -3.47, "asymmetry": 0.91, "isotope": "105Pd", "quadrupole_coupling_size_MHz": 55.4, "highest_NQR_line_MHz": 14.9}, "Cu1": {"Vzz_1e21_V_per_m2": 1.13, "asymmetry": 0.0, "Vzz_axis": "along c (towards a neighbouring Cu)", "isotope": "63Cu", "quadrupole_coupling_size_MHz": 5.99, "highest_NQR_line_MHz": 2.99}, "Cu2": {"Vzz_1e21_V_per_m2": 1.56, "asymmetry": 0.45, "Vzz_axis": "at 57° to its shortest bond (to Pd)", "isotope": "63Cu", "quadrupole_coupling_size_MHz": 8.32, "highest_NQR_line_MHz": 4.3}}}, "structure": {"cell": {"a": 9.032, "c": 13.156}, "sites": [["Sr", "6c", 0, 0, 0.3455], ["Pd", "18f", 0.2907, 0, 0], ["Pd", "18h", 0.1584, 0.8416, 0.1821], ["Cu", "6c", 0, 0, 0.0933], ["Cu", "9d", 0.5, 0, 0.5]], "relaxed_in": "r²SCAN", "starting_structure": "a calculated one from the Alexandria database"}, "ground_state": {"method": "r²SCAN", "program": "our DFT code", "energy_above_hull_meV_per_atom": 37, "magnetic_order": "none"}, "notes_on_the_results": {"notes": ["By Löwdin's projections, Cu1's d orbitals hold 9.81 electrons, and dxy + dx²−y² − (dxz + dyz)/2 − dz² is −0.02, with z along the axis of Vzz; Cu2's d orbitals hold 9.76 electrons, and dxy + dx²−y² − (dxz + dyz)/2 − dz² is −0.04, with z along the axis of Vzz. These counts move charge from anions to cations, so they compare only between sites with like neighbours, and to about 0.03 electron. A positive imbalance makes Vzz more positive, but uneven p orbitals, which aren't counted, often outweigh it.", "The gradient at Pd1 and Pd2 is what is left of large parts that cancel. In our repeats of gradients over 0.3 × 10²¹ V/m² that passed our other checks, our DFT code's and VASP's sizes differed by over a quarter at 3 of 36 sites of Pd and 12 of 55 of Pt.", "At Sr, Pd1 and Pd2, a coarser mesh of k-points may change the gradient by up to a quarter, or by 0.04 × 10²¹ V/m² where it is small.", "Where the asymmetry is near 1, Vzz's sign and axis say little."]}, "run_times": {"this_property": ["Our DFT code, r²SCAN single point with electric field gradients, 2 runs (19 atoms): 45 s (400 k-points) and 47 s (720 k-points) on 16 vCPUs (Intel Xeon).", "Our DFT code, r²SCAN single point (19 atoms, 400 k-points): 44 s on 16 vCPUs (Intel Xeon).", "Together these used 36 vCPU-minutes."]}}